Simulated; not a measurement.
{"title": "A matched pair for the selective deposition of Ru: RuO₄, with NMe₃ as the inhibitor, on Ru(0001) and on SiOCH", "precursor": "RuO₄ [ruthenium tetroxide]", "inhibitor": "NMe₃ [trimethylamine]", "co-reactant": "H₂ [hydrogen]", "series": ["Selective deposition: RuO₄ [ruthenium tetroxide], after each inhibitor, on two surfaces. The first is bare Ru(0001), and the second is methylated amorphous SiO₂ (a model of SiOCH), with 2.8 Si–CH₃ and 1.4 OH per nm²"], "method": "Plane-wave PAW DFT, on periodic slabs. Learned potentials quenched any glass and proposed the poses and paths, and r²SCAN+rVV10 refined the lowest, so it gives the structures, bond lengths and charges. The other functionals' energies are single points on those structures, with hybrids only where the slab has a gap. A lower pose or path may exist, and only a few sorts of first reaction were searched. On a layer those were up to three sorts at what is left of the surface, and one attack on the inhibitor.", "known_errors": "Such calculations failed our test of whether they predict a measured selectivity. A kinetic rule, which we fixed beforehand, turned their energies into a call of growth on one surface, on the other, or with no selectivity. It was right for 22 of 50 published cases (44%), where always saying “no selectivity” is right for 25. Of the 25 selective cases it got 6 and had 3 backwards, and it called 9 of the other 25 selective. Where all the functionals agreed it was right for 19 of 38. On 24 further cases it got 11, as does that same guess. This tests the slabs, the energies and that rule together, and says nothing of any one energy's accuracy. The simpler comparisons of rates that are given here weren't tested themselves, and neither they nor the methods' agreement should be read as a forecast of whether or where a film grows. Each surface is one small, ideal patch, which is taken to stay as it is. A rate is that of the most reactive site that was found, however scarce, so a face with few such sites can seem as reactive as one with many. Steps, grain boundaries, dirt, later reactions, the precursor's decomposition in the gas and the growth of nuclei are left out, so a ratio of first steps' rates isn't a film's selectivity. This method's transition states missed our check against measurements: r²SCAN+rVV10 put 18 of 19, mostly of small molecules on silicon and metals, lower against the gas than experiments do, and was off by 0.38 eV on average (76% of their mean size, or 3.7 decades in a rate at 250 °C), and rev-vdW-DF2 by 0.30 eV (59%). A second check judged r²SCAN+rVV10's mean errors by pass marks that we fixed beforehand. Its measurements are mostly of small molecules, and its desorptions mostly of weakly bound ones, near 200 K. The 55 free-energy barriers to desorption from metals were 22% off, mostly too high, which passes, but is no better than guessing one value for all (rev-vdW-DF2 was 30% off, mostly too low, and misses). Without Au and Ag r²SCAN+rVV10's error is 32%, which would miss. The 31 on bare oxides and graphite were 18% off, which passes (rev-vdW-DF2 was 29% off, and misses). The 20 prefactors of desorption were 1.5 decades off, mostly too high, which only just passes, but is no better than guessing one value for all. The 16 free-energy barriers to a first reaction on metals were 26% off, mostly too low, which misses (rev-vdW-DF2 was 26% off, mostly too low, and misses). The 14 free-energy barriers to a layer's decomposition on metals were 51% off, mostly too high, which misses, and is no better than guessing one value for all (rev-vdW-DF2 was 50% off, and misses). The worst was four times too high, in a perfect layer that left its fragments no free site, and 3 more layers gave no value. The 10 chances that a precursor reacts at a collision were 4.2 decades off, too high in 8, which misses, and is no better than guessing one value for all (rev-vdW-DF2 was 4.0 decades off, too high in 8, and misses). About half of those references are our estimates from the dose that saturates a face, whereas the calculation is for its best site. The 12 chances that H₂ or CH₄ reacts at a collision with a metal were 1.6 decades off, too high in 12, which passes (rev-vdW-DF2 was 1.0 decades off, too high in 10, and passes). The 43 full layers' densities were 27% off, which misses. On metals the outcome was right for 42 of 43 molecules that react on heating, and 18 of 27 that leave whole, which misses. Another 5 of its slowest cases hadn't ended. No rate was checked for a precursor of Mo, Ru or Hf, on a native oxide, or for any precursor on a layer. The SiOCH slab may not be in its lowest form. ", "definitions": "Energies are electronic ones, in eV, with no zero-point term. A binding energy, a top and a reaction energy count from the surface and the molecule apart, and are negative where they lie lower. A reaction's top is its highest saddle, or what stands in for one, and its products may lie higher still. Its barrier is that top above the whole molecule's bound state, as it's given. No barrier was searched between that state and the gas or a path's start, so the desorption barrier is taken as the binding's size. A reaction's values are those of the site where its path was followed, and its product may lie lower at another. A table of the fastest reaction's rates takes each method's own fastest at each temperature. But on a layer each reaction's way in from the gas was followed too, and gives the top where it's the harder step. A layer's loss counts from the intact layer, with any co-reactant apart. It's that of one of the better-held molecules, so a weaker one may go sooner, and the last ones later. A method that has no value for it is given r²SCAN+rVV10's in the fates. Those and the uptakes are a freshly dosed layer's, before any co-reactant. A star marks what is bound to the surface, and ·H a molecule or ligand that has taken up a hydrogen.", "rates": {"about": "Rates are by transition-state theory, from each named method's energies on r²SCAN+rVV10's structures, with a value for each temperature. The spread is the range of the methods' logarithms. rev-vdW-DF2 and optB88-vdW are close kin, so their agreement shows little. Gases are ideal, with their translation, rigid rotation, symmetry number and spin. Calculated vibrations are r²SCAN+rVV10's harmonic ones, of the whole molecule and of the surface's light atoms that it engages. A small imaginary one counts as real, and any under 50 cm⁻¹ is raised to that. Vibrations from the clean face are r²SCAN+rVV10's harmonic ones for the same sort of state without the inhibitor, so they leave out any entropy that crowding takes. Estimated vibrations come from a rule of ours, which turns a gas's rigid motions into soft vibrations and is fitted to calculated ones, so their prefactors are only typical ones. On 919 calculated states, most of them outside that fit, it misses the free energy's thermal part by 12% on average (about 13-fold in a rate at 280 °C), and by far more with bulky ligands, so it's shifted to match a like calculated state where there is one. Every site is taken to cover 0.2 nm², to match the calculated one, to ignore its neighbours and to trap each molecule that strikes it while it's empty. Desorption follows from that by detailed balance. “At once” marks a constant over kT/h, about 10¹³ s⁻¹, where this theory fails and no spread is given. A reaction's rate is how fast an unreacted site is converted for good, if that were its only reaction. A product can fall back until its by-product leaves, or until a further step uses it up, which is assumed to take a second. Only the time that a site spends unreacted is counted, so a rate can exceed that step's. A reaction with no barrier, whose product lies below the bound molecule, is taken straight from the gas, with no wait as that molecule, so its rate is an upper limit. A layer's group that leaves as a molecule counts as lost only once it's in the gas. An H atom that splits off an arriving molecule on a metal is assumed not to return. The rate includes the wait for a molecule, so it can't exceed the collisions, and methods that all reach that limit may still differ on the barrier. Tunnelling, other conformers and a weakly bound molecule's free gliding are left out, so the spread isn't the whole error. These are single steps on an ideal face, and not rates of growth.", "celsius": [150, 250, 350], "pressures_Pa": {"precursor": 10, "inhibitor": 100, "co-reactant": 100}}, "surfaces": {"Ru(0001)": {"is": "bare Ru(0001)", "work_function_eV": {"r²SCAN+rVV10": 5.15}}, "SiOCH": {"is": "methylated amorphous SiO₂ (a model of SiOCH), with 2.8 Si–CH₃ and 1.4 OH per nm²", "note": "This is one patch of 1.5 nm² of one glass, whose sites differ from each other and from other patches'. It has strained small rings, and hollows about 5 Å deep. Its methyls are all on top, where a real low-k film also has them inside, and often pores.", "slab's_band_edges_from_the_vacuum_eV": {"r²SCAN+rVV10": {"highest_filled": -7.73, "lowest_empty": -1.43}, "HSE06-D3(BJ)": {"highest_filled": -8.57, "lowest_empty": -1.24}}}}, "precursor_on_the_clean_surfaces": {"Ru(0001)": {"cell": "1.01 nm², 64 atoms before the gas, 3×3 k-points and 540 eV", "doubts": ["Some of these results are doubtful; see the notes after them."], "whole_molecule": {"held_by": "9 bonds between its O and the face's Ru and 1 bond between its Ru and the face's Ru", "shortest_distances_Å": {"its O to the face's Ru": 2.13, "its Ru to the face's Ru": 2.78}, "its_most_stretched_bond": "Ru–O, by 17%", "bader_charge_of_the_bound_molecule_e": -1.9, "binding_energy_eV": {"r²SCAN+rVV10": -4.76, "rev-vdW-DF2": -4.09, "optB88-vdW": -4.15, "spread": "0.67 eV (14%)"}, "vibrations": "calculated", "desorption": {"log10_prefactor_per_second_at_250_C": 16.8, "log10_rate_constant_per_second": {"r²SCAN+rVV10": [-39.2, -28.5, -21.2], "rev-vdW-DF2": [-31.1, -21.9, -15.7], "optB88-vdW": [-31.9, -22.5, -16.2], "spread": [8.1, 6.6, 5.5]}}}, "fastest_reaction_by_r²SCAN+rVV10_at_250_C": {"equation": "RuO₄ → RuO₃* + O*", "doubts": ["Some of these results are doubtful; see the notes after them."], "sort": "scission of its Ru–O bond", "lengths_at_its_top_Å": {"Ru–O, parting": 2.31}, "bader_charge_of_the_gas's_atoms_at_its_end_e": -2.4, "reaction_energy_eV": {"r²SCAN+rVV10": -5.64, "rev-vdW-DF2": -4.83, "optB88-vdW": -4.86, "spread": "0.81 eV (14%)"}, "vibrations": "calculated", "notes_on_the_results": {"doubts": ["One of its bonds parts where no saddle was located, so its saddle is that of another stage.", "Its reaction energy is that of a lower form of the product, to which no way was calculated."]}}, "notes_on_the_results": {"doubts": ["The search for poses also met a reacted state (RuO₄ → RuO₂* + O* + O*) at about -6.7 eV in r²SCAN+rVV10, below the bound molecule and every product on the surface that is given. No path to it is given, so the molecule may be held more firmly than these values and rates suggest.", "One of its paths starts from a minimum at about -5.3 eV in r²SCAN+rVV10, which lies below the bound molecule but wasn't counted as whole. A molecule that settles there is held more firmly, and may face higher barriers, than is given."]}}, "SiOCH": {"cell": "1.45 nm², 109 atoms before the gas, 1×1 k-points and 540 eV", "doubts": ["Some of these results are doubtful; see the notes after them."], "whole_molecule": {"held_by": "1 hydrogen bond between its O and the face's H", "shortest_distances_Å": {"its O to the face's H": 2.04}, "bader_charge_of_the_bound_molecule_e": -0.03, "binding_energy_eV": {"r²SCAN+rVV10": -0.6, "rev-vdW-DF2": -0.48, "optB88-vdW": -0.69, "HSE06-D3(BJ)": -0.7, "ωB97M-V": -0.58, "spread": "0.22 eV (37%)"}, "vibrations": "calculated", "desorption": {"log10_prefactor_per_second_at_250_C": 15.4, "log10_rate_constant_per_second": {"r²SCAN+rVV10": [9.5, 10.7, 11.4], "rev-vdW-DF2": [11.0, 11.9, 12.5], "optB88-vdW": [8.5, 9.8, 10.7], "HSE06-D3(BJ)": [8.4, 9.8, 10.6], "ωB97M-V": [9.8, 10.9, 11.6], "spread": [2.6, 2.1, 1.9]}}}, "fastest_reaction_by_r²SCAN+rVV10_at_250_C": {"equation": "C–H* + RuO₄ → C–(RuO₄·H)*", "doubts": ["Some of these results are doubtful; see the notes after them."], "sort": "addition of the face's C–H to two of its oxo ligands", "lengths_at_its_top_Å": {"C–H, parting": 1.49, "H–O, forming": 1.12, "O–C, forming": 2.27}, "bader_charge_of_the_gas's_atoms_at_its_end_e": -1.21, "reaction_energy_eV": {"r²SCAN+rVV10": -1.36, "rev-vdW-DF2": -1.07, "optB88-vdW": -1.23, "HSE06-D3(BJ)": -2.16, "ωB97M-V": -2.54, "spread": "1.47 eV (108%)"}, "vibrations": "calculated", "log10_prefactor_per_second_at_250_C": 11.5, "notes_on_the_results": {"doubts": ["Its reaction energy is that of a lower form of the product, to which no way was calculated."]}}, "other_reactions": [{"equation": "O–H* + RuO₄ → O–RuO₃(OH)*", "r²SCAN+rVV10": {"reaction_energy_eV": 0.54}, "notes_on_the_results": {"doubts": ["At 250 °C its product mostly falls back."]}}], "notes_on_the_results": {"doubts": ["The search for poses also met a reacted state at about -1.7 eV in r²SCAN+rVV10, below the bound molecule and every product on the surface that is given. No path to it is given, so the molecule may be held more firmly than these values and rates suggest."]}}}, "inhibitor_on_the_clean_surfaces": {"Ru(0001)": {"cell": "1.01 nm², 64 atoms before the gas, 3×3 k-points and 510 eV", "whole_molecule": {"held_by": "1 bond between its N and the face's Ru", "shortest_distances_Å": {"its N to the face's Ru": 2.28}, "bader_charge_of_the_bound_molecule_e": 0.07, "binding_energy_eV": {"r²SCAN+rVV10": -1.54, "rev-vdW-DF2": -1.28, "optB88-vdW": -1.32, "spread": "0.26 eV (17%)"}, "vibrations": "calculated", "desorption": {"log10_prefactor_per_second_at_250_C": 17.0, "log10_rate_constant_per_second": {"r²SCAN+rVV10": [-0.3, 3.0, 5.3], "rev-vdW-DF2": [2.8, 5.5, 7.3], "optB88-vdW": [2.3, 5.1, 7.0], "spread": [3.1, 2.5, 2.0]}}}, "fastest_reaction_by_r²SCAN+rVV10_at_250_C": {"equation": "NMe₃ → C₃H₈N* + H*, by C–H scission", "doubts": ["Some of these results are doubtful; see the notes after them."], "sort": "scission of one of its C–H bonds", "lengths_at_its_top_Å": {"C–H, parting": 1.51}, "bader_charge_of_the_gas's_atoms_at_its_end_e": -0.5, "reaction_energy_eV": {"r²SCAN+rVV10": -1.97, "rev-vdW-DF2": -1.65, "optB88-vdW": -1.53, "spread": "0.44 eV (22%)"}, "vibrations": "calculated", "log10_prefactor_per_second_at_250_C": 12.8, "notes_on_the_results": {"doubts": ["By r²SCAN+rVV10 at 250 °C its H could return within a second, so its rate holds only if that H is carried off.", "Its reaction energy is that of a lower form of the product, to which no way was calculated."]}}}, "SiOCH": {"cell": "1.45 nm², 109 atoms before the gas, 1×1 k-points and 540 eV", "whole_molecule": {"held_by": "1 hydrogen bond between its N and the face's H", "shortest_distances_Å": {"its N to the face's H": 1.62}, "bader_charge_of_the_bound_molecule_e": 0.09, "binding_energy_eV": {"r²SCAN+rVV10": -0.8, "rev-vdW-DF2": -0.78, "optB88-vdW": -0.92, "HSE06-D3(BJ)": -0.83, "ωB97M-V": -0.76, "spread": "0.16 eV (20%)"}, "vibrations": "calculated", "desorption": {"log10_prefactor_per_second_at_250_C": 16.2, "log10_rate_constant_per_second": {"r²SCAN+rVV10": [7.9, 9.5, 10.5], "rev-vdW-DF2": [8.1, 9.6, 10.7], "optB88-vdW": [6.4, 8.3, 9.5], "HSE06-D3(BJ)": [7.4, 9.1, 10.2], "ωB97M-V": [8.3, 9.8, 10.8], "spread": [1.9, 1.5, 1.3]}}}, "reactions": "None was found, of the sorts that are searched."}}, "inhibitor_layers": {"Ru(0001)": {"form": "a layer of C₃H₈N from NMe₃, held by C–Ru and N–Ru bonds (NMe₃ → C₃H₈N* + ½ H₂)", "molecules_in_the_cell": 5, "molecules_per_nm2": 3.2, "height_Å": 4.0, "bonds_to_the_face": {"C–Ru": {"for_each_molecule": 2.0, "mean_Å": 2.27}, "N–Ru": {"for_each_molecule": 1.0, "mean_Å": 2.25}}, "share_of_the_face_hidden_from_above": 0.82, "widest_opening_from_above_Å": 2.3, "widest_opening_with_one_missing_Å": 3.9, "energy_of_adding_the_first_eV": {"r²SCAN+rVV10": -1.31, "rev-vdW-DF2": -1.11, "optB88-vdW": -1.06, "spread": "0.25 eV (19%)"}}, "SiOCH": {"no_layer": "No layer was built, since by r²SCAN+rVV10 the whole molecule leaves within a second even at 100 °C, and no reaction that was found would leave a lasting product within an hour at 1 kPa and up to 400 °C."}}, "precursor_on_a_full_layer": {"Ru(0001)": {"cell": "1.57 nm², with 160 atoms in the slab and its layer, 2×2 k-points and a cutoff of 540 eV", "not_searched": ["No further reaction was searched, since in the learned potential the precursor reacts freely with the face itself."], "whole_molecule": {"held_by": "bonding of its O to the face's Ru and bonding of its Ru to the face's Ru", "shortest_distances_Å": {"its Ru to the face's Ru": 2.56, "its O to the face's Ru": 1.91}, "height_of_its_Ru_above_the_undisturbed_layer's_highest_heavy_atom_Å": -0.8, "bader_charge_of_the_bound_molecule_e": -1.89, "binding_energy_eV": {"r²SCAN+rVV10": -4.32, "rev-vdW-DF2": -3.69, "optB88-vdW": -3.9, "spread": "0.63 eV (15%)"}, "vibrations": "estimated", "desorption": {"log10_prefactor_per_second_at_250_C": 17.7, "log10_rate_constant_per_second": {"r²SCAN+rVV10": [-33.6, -23.8, -17.1], "rev-vdW-DF2": [-26.0, -17.6, -12.0], "optB88-vdW": [-28.6, -19.7, -13.7], "spread": [7.6, 6.2, 5.1]}}}}}, "precursor_on_a_layer_with_one_molecule_missing": {"Ru(0001)": {"cell": "1.57 nm², with 148 atoms in the slab and its layer, 2×2 k-points and a cutoff of 540 eV", "not_searched": ["No further reaction was searched, since in the learned potential the precursor reacts freely with the face itself."], "whole_molecule": {"held_by": "bonding of its O to the face's Ru and bonding of its Ru to the face's Ru", "shortest_distances_Å": {"its O to the face's Ru": 1.92}, "height_of_its_Ru_above_the_undisturbed_layer's_highest_heavy_atom_Å": -0.3, "bader_charge_of_the_bound_molecule_e": -1.98, "binding_energy_eV": {"r²SCAN+rVV10": -4.82, "rev-vdW-DF2": -4.14, "optB88-vdW": -4.29, "spread": "0.68 eV (14%)"}, "vibrations": "estimated", "desorption": {"log10_prefactor_per_second_at_250_C": 17.7, "log10_rate_constant_per_second": {"r²SCAN+rVV10": [-39.5, -28.5, -21.1], "rev-vdW-DF2": [-31.4, -22.0, -15.6], "optB88-vdW": [-33.2, -23.4, -16.8], "spread": [8.1, 6.5, 5.5]}}}, "fastest_reaction_by_r²SCAN+rVV10_at_250_C": {"equation": "RuO₄ → its products* (Ru–O parted)", "doubts": ["Some of these results are doubtful; see the notes after them."], "sort": "the reaction of a pose as DFT relaxed it", "reaction_energy_eV": {"r²SCAN+rVV10": -5.61, "rev-vdW-DF2": -4.88, "optB88-vdW": -4.94, "spread": "0.73 eV (13%)"}, "vibrations": "estimated", "notes_on_the_results": {"doubts": ["No barrier was found on the path to its product, so its rate is an upper limit.", "That nothing hinders its way from the gas is the learned potential's finding alone."]}}, "other_reactions": [{"equation": "RuO₄ → RuO₃* + O*", "doubts": ["Some of these results are doubtful; see the notes after them."], "r²SCAN+rVV10": {"reaction_energy_eV": -5.48}, "notes_on_the_results": {"doubts": ["Its saddle wasn't followed down to the reactants and the products."]}}]}}, "comparison": {"about": "These are calculated steps on ideal slabs, and no forecast of whether or where a film grows, even where the methods agree. A rule that we built on such steps called 22 of 50 published cases of selective deposition rightly (44%), where always saying “no selectivity” gets 25. What follows comes from the same states as the rates above. The precursor's uptake is how often an empty site gains it for at least a second. Where the bound molecule stays that long, every collision is assumed to count, less any that a calculated saddle before that state turns back. Otherwise it's the collisions times the chance of its likeliest reaction that leaves its central atom there. It has a range where a product can fall back or carry that atom off, or where the whole molecule, if it ignored its neighbours, would fill most sites but leaves within a second, as the further step that uses that state up takes a second or no time. Where r²SCAN+rVV10 has a by-product leave within that second, its calculated exit is the further step, and gives no range. By our own criterion the inhibitor stays where a lone molecule takes the layer's form within 100 s at 100 Pa, and then can't return to the gas within a second. A form that loses an H to a metal, or an acidic one to a bare metallic nitride's N or a metal's adsorbed O (whose hop to the metal is assumed), stays instead unless it's over 0.2 eV uphill in free energy, with that H adsorbed or gone as H₂ at 0.1 Pa, and always where we lack the H's energy. The layer is then taken to be complete, unless heat removes one of its molecules, or takes one over the top of a scission on a metal (other than a β hydrogen's), within a second, which may only thin it, and the precursor then has no rate. Nor has it where a form that wouldn't last crosses such a top, or loses one of two fragments other than H, sooner than it returns to the gas. Otherwise, where no form stays the surface is taken to be clean, though a few molecules may still break there, and where only another form does, whose layer wasn't calculated, the precursor has no rate. A layer is full by our own cut-off on what a further molecule gains, and a missing molecule's site is as it was before the inhibitor came. Further bonds, cross-links and reactions of a molecule's leftover ligands are left out, and only a few sorts of loss were searched. A form that has given off a by-product is assumed not to return, though on a hydroxylated oxide it might, by taking a neighbouring OH's proton.", "the_inhibitor's_fate": {"Ru(0001)": {"note": "These leave out its decomposition, which has no calculated rate.", "r²SCAN+rVV10": ["stays unless it decomposes", "stays unless it decomposes", "stays but may not fill its layer"], "rev-vdW-DF2": ["stays but may not fill its layer", "stays but may not fill its layer", "stays but may not fill its layer"], "optB88-vdW": ["stays but may not fill its layer", "stays but may not fill its layer", "stays but may not fill its layer"]}, "SiOCH": {"r²SCAN+rVV10": ["doesn't stay", "doesn't stay", "doesn't stay"], "rev-vdW-DF2": ["doesn't stay", "doesn't stay", "doesn't stay"], "optB88-vdW": ["doesn't stay", "doesn't stay", "doesn't stay"], "HSE06-D3(BJ)": ["doesn't stay", "doesn't stay", "doesn't stay"], "ωB97M-V": ["doesn't stay", "doesn't stay", "doesn't stay"]}}, "log10_of_the_precursor's_uptake_on_Ru(0001)_over_that_on_SiOCH": {"without the inhibitor": {"r²SCAN+rVV10": [13.2, 11.5, 10.2], "rev-vdW-DF2": [13.8, 11.9, 10.6], "optB88-vdW": [12.0, 10.5, 9.5], "spread": [1.8, 1.4, 1.1]}}, "at_250_C": {"the inhibitor": "By r²SCAN+rVV10, on Ru(0001) the inhibitor stays unless it decomposes, and on SiOCH it doesn't stay. On Ru(0001) no rate is given for the layer's loss by heat or H₂. The film's own surface is like Ru(0001), so in this model further doses of the inhibitor would fare on the film as they do there.", "without the inhibitor": "By r²SCAN+rVV10, on Ru(0001) the precursor binds by 4.8 eV and stays, and is assumed to be taken up at every collision, which is an upper limit, as any barrier on its way in is left out. On SiOCH the precursor is taken up by reacting (C–H* + RuO₄ → C–(RuO₄·H)*), at about 10^-7 s⁻¹. On SiOCH a reaction whose path wasn't found could be faster. Its calculated uptake is at least tenfold faster on Ru(0001) by all 3 methods."}}, "run_times": {"about": "Measured hours of all the calculations that this pair draws on, most of which other records share. A card is a GPU.", "programs": ["dft", "dft", "PET-MAD-S 1.6.0", "simple-dftd3 1.7"], "r²SCAN+rVV10": {"core_hours": 1134.1}, "rev-vdW-DF2": {"core_hours": 140.31}, "optB88-vdW": {"core_hours": 135.96}, "HSE06-D3(BJ)": {"core_hours": 0.13, "card_hours": 0.06}, "ωB97M-V": {"core_hours": 0.46, "card_hours": 0.12}, "searches, and other runs": {"core_hours": 254.24, "card_hours": 0.12}}}